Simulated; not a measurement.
{"formula": "Ti2FeIr2CuAl2", "space_group": "P-4m2", "property": "electric field gradients and quadrupole couplings", "method": {"name": "r²SCAN", "program": "dft", "known_error": "These runs use the DFT code's usual PAW data, as the ground state did."}, "notes": ["The gradients are for atoms at rest. Vzz is the tensor's principal value of largest size. A coupling is the size of eQVzz/h, for the isotope's tabulated quadrupole moment Q (Stone, IAEA, INDC(NDS)-0833, 2021). A site's number counts its element's sites in the structure's order.", "Spin–orbit coupling is left out, which can move the gradients at and beside Ir. In our tests it moved some heavy elements' by next to nothing, and Bi's in Bi₂Se₃ by over half.", "The gradients are those of the magnetic state, whose order, uneven filling of the orbitals or slight distortion can give a site a gradient or an asymmetry that the structure's symmetry forbids. Where it makes a site's atoms differ, the largest is given. An NQR line leaves out the hyperfine field of that order, which would split it.", "The remaining notes are on the crystal's structure and ground state.", "r²SCAN puts the magnetic metals Cr, Fe and Co too low in energy beside many of their compounds, so one that has been made can seem unstable, most of all where that element is among its competing phases.", "r²SCAN can give a metal moments that are too large, or that the real one lacks, and can choose the wrong order."], "caution": "Some of these results are doubtful; see the notes after them.", "structure": {"cell": {"a": 4.251, "c": 6.061}, "sites": [["Ti", "2g", 0, 0.5, 0.2428], ["Fe", "1a", 0, 0, 0], ["Ir", "1b", 0.5, 0.5, 0], ["Ir", "1d", 0, 0, 0.5], ["Cu", "1c", 0.5, 0.5, 0.5], ["Al", "2g", 0, 0.5, 0.7508]], "relaxed_in": "r²SCAN", "starting_structure": "a calculated one from the Open Quantum Materials Database"}, "values": {"sites": {"Ti": {"Vzz_1e21_V_per_m2": -0.94, "asymmetry": 0.96, "isotope": "49Ti", "quadrupole_coupling_size_MHz": 5.62, "highest_NQR_line_MHz": 1.09}, "Fe": {"Vzz_1e21_V_per_m2": -0.67, "asymmetry": 0.0}, "Ir1": {"Vzz_1e21_V_per_m2": 6.54, "asymmetry": 0.0, "Vzz_axis": "along c", "isotope": "191Ir", "quadrupole_coupling_size_MHz": 129, "highest_NQR_line_MHz": 64.5}, "Ir2": {"Vzz_1e21_V_per_m2": -8.06, "asymmetry": 0.0, "Vzz_axis": "along c", "isotope": "191Ir", "quadrupole_coupling_size_MHz": 159, "highest_NQR_line_MHz": 79.5}, "Cu": {"Vzz_1e21_V_per_m2": null}, "Al": {"Vzz_1e21_V_per_m2": -0.49, "asymmetry": 0.83, "isotope": "27Al", "quadrupole_coupling_size_MHz": 1.75, "highest_NQR_line_MHz": 0.476}}}, "ground_state": {"method": "r²SCAN", "program": "dft", "energy_above_hull_meV_per_atom": 2, "magnetic_order": "antiferromagnetic"}, "notes_on_the_results": {"notes": ["In 10²¹ V/m², Vzz comes out as −0.28 (asymmetry 0.00) at Cu. That isn't given as a value, since it changes much with the k-points.", "At Ir2, a coarser mesh of k-points changes the gradient by 6%.", "By Löwdin's projections in the DFT code, Ir1's d orbitals hold 8.07 electrons, and dxy + dx²−y² − (dxz + dyz)/2 − dz² is −0.05, with z along the axis of Vzz; Ir2's d orbitals hold 8.14 electrons, and dxy + dx²−y² − (dxz + dyz)/2 − dz² is +0.04, with z along the axis of Vzz. These counts move charge from anions to cations, so they compare only between sites with like neighbours, and to about 0.03 electron. A positive imbalance makes Vzz more positive, but uneven p orbitals, which aren't counted, often outweigh it.", "The gradient at Ir1 and Ir2 is less sure than the known error says.", "At Ti, Fe and Al, a coarser mesh of k-points may change the gradient by up to a quarter, or by 0.04 × 10²¹ V/m² where it is small.", "Where the asymmetry is near 1, Vzz's sign and axis say little."]}, "run_times": {"this_property": ["r²SCAN single point with electric field gradients (16 atoms, 864 k-points, spin-polarised): 2.1 min on 16 vCPUs (Intel Xeon).", "r²SCAN single point with electric field gradients on a coarser k-mesh as a check (16 atoms, 392 k-points, spin-polarised): 5.9 min on 4 vCPUs (Intel Xeon).", "r²SCAN single point (16 atoms, 392 k-points, spin-polarised): 96 s on 16 vCPUs (AMD EPYC).", "Together these used 83 vCPU-minutes."]}}